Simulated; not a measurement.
{"formula": "Fr2Cu3CoF12", "space_group": "C2/m", "property": "Bader charges", "method": {"name": "r²SCAN+U (U = 2.3 eV on Co), with Bader's analysis of the density", "program": "our DFT code", "known_error": "In our tests on over 100 crystals, our DFT code's and VASP's mean charges of an element differed by 0.01 e in the median, and by about 0.3 e at most, in perchlorates, where our DFT code's match a calculation with all the electrons."}, "notes": ["Sites are numbered by element in the order of the structure's list, and are given only where an element's atoms differ by 0.05 e or more.", "A Bader charge is not an oxidation state: in a salt it's usually smaller, and in an alloy it also counts how the atoms share the space.", "Our own script averages the atoms' charges, and gives any maximum of the density on a bond between two like atoms of a non-metal or metalloid to those atoms.", "Electrons between the atoms, as in an electride, count as an atom's unless the density has a maximum there.", "The values leave out spin–orbit coupling.", "The remaining notes are on the crystal's structure and ground state.", "Nearly all the compounds of Fr from which the hull is built are copies of like elements' compounds, so a missing competing phase is likelier than usual.", "r²SCAN+U can choose the wrong magnetic order, or give one to a crystal that really has none.", "With a U, an order of the d orbitals can distort a crystal far more than it really does."], "caution": "The crystal's structure or ground state is in some doubt; see the notes after the results.", "values": {"mean_charges_e": {"Fr": 0.96, "Cu": 1.58, "Co": 1.95, "F": -0.72}, "charges_of_unlike_sites_e": {"Cu1": 1.5, "Cu2": 1.62}, "mean_basin_volumes_Å3": {"Fr": 39.6, "Cu": 7.8, "Co": 7.4, "F": 13.6}}, "structure": {"cell": {"a": 12.412, "b": 7.353, "c": 7.345, "beta": 125.25}, "sites": [["Fr", "4i", 0.3806, 0, 0.6335], ["Cu", "2a", 0, 0, 0], ["Cu", "4e", 0.25, 0.25, 0], ["Co", "2c", 0, 0, 0.5], ["F", "4i", 0.0763, 0, 0.3476], ["F", "4i", 0.3172, 0, 0.056], ["F", "8j", 0.1231, 0.1954, 0.6915], ["F", "8j", 0.125, 0.1858, 0.0667]], "relaxed_in": "r²SCAN+U (U = 2.3 eV on Co)", "starting_structure": "a guess, made by putting other elements into another crystal's structure, with its cell estimated from like compounds, by learned potentials and a fit to DFT's volumes"}, "ground_state": {"method": "r²SCAN+U", "program": "our DFT code", "energy_above_hull_meV_per_atom": 0, "magnetic_order": "ferrimagnetic"}, "notes_on_the_results": {"notes": ["The remaining notes are on the crystal's structure and ground state.", "The crystal's relaxation began in space group R-3m with 18 atoms in the primitive cell, and didn't keep that symmetry.", "The crystal comes out as a metal with its U, which suits insulators: a U favours moments, and an order of charges or orbitals that would open a gap can be missed."]}, "run_times": {"this_property": ["Our DFT code, r²SCAN+U single point with Bader charges (18 atoms, 392 k-points, spin-polarised): 4.1 min on 16 vCPUs (Intel Xeon)."]}}